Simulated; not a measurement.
{"formula": "Ba2MnHfSe5", "space_group": "Cmc2_1", "property": "magnetic ground state among collinear orders", "method": {"name": "r²SCAN+rVV10", "program": "dft", "known_error": "On insulators without a U in our tests, it told rightly whether a magnet has a net moment or is an antiferromagnet in 124 of 135, missed measured ordered moments by 0.4 μB on average, and gave an order to 9 of 22 that really have none. Its competing phases and elements may have used any of our builds. Put on one zero, their energies agreed within 0.13 meV per atom in nine of ten, but about one magnetic run in fifty ended in another state."}, "notes": ["The moments are spins alone, and a site's is that within a sphere whose radius is about 0.4 of its atom's shortest bond.", "The values with spin–orbit coupling rest on a further run, with no atom moved and the spins started along c. All the others leave it out.", "Without a U, the gap in r²SCAN+rVV10 of a compound with moments on an open d shell can be several times too narrow."], "caution": "Some of these results are doubtful; see the notes after them.", "values": {"magnetic_order": "antiferromagnetic", "kind_of_order_is_decided_in_this_method": true, "net_moment_μB_per_formula_unit": 0.0, "site_moments_μB": {"Mn": [4.14, -4.14]}, "with_spin_orbit": {"sizes_of_spin_moments_μB": {"Mn": 4.13}}, "without_it_on_the_same_k_points": {"sizes_of_spin_moments_μB": {"Mn": 4.14}}, "list_of_orders": [{"order": "the ground state's order (spins opposed in all of the Mn–Mn pairs at 4.15 Å, none at 6.94 Å and half at 9.48 Å)", "energy_meV_per_magnetic_atom": -40}, {"order": "spins opposed in all of the Mn–Mn pairs at 4.15 Å, half at 6.94 Å and half at 9.48 Å", "energy_meV_per_magnetic_atom": -39}, {"order": "spins opposed in all of the Mn–Mn pairs at 4.15 Å, all at 6.94 Å and half at 9.48 Å", "energy_meV_per_magnetic_atom": -38}, {"order": "spins opposed in none of the Mn–Mn pairs at 4.15 Å, all at 6.94 Å and all at 9.48 Å", "energy_meV_per_magnetic_atom": -2.9}, {"order": "parallel spins", "energy_meV_per_magnetic_atom": 0}]}, "structure": {"cell": {"a": 4.145, "b": 18.507, "c": 13.122}, "sites": [["Ba", "4a", 0, 0.1116, 0], ["Ba", "4a", 0, 0.1272, 0.3743], ["Mn", "4a", 0, 0.4386, 0.2429], ["Hf", "4a", 0, 0.2077, 0.6676], ["Se", "4a", 0, 0.0624, 0.6364], ["Se", "4a", 0, 0.2866, 0.0337], ["Se", "4a", 0, 0.3052, 0.3081], ["Se", "4a", 0, 0.3475, 0.6835], ["Se", "4a", 0, 0.5006, 0.4074]], "relaxed_in": "r²SCAN+rVV10", "starting_structure": "a calculated one from the Alexandria database"}, "ground_state": {"method": "r²SCAN+rVV10", "program": "dft", "energy_above_hull_meV_per_atom": 34}, "notes_on_the_results": {"notes": ["By their coarse meshes of k-points, the list's energies can be several meV off.", "Spins are opposed in all of the Mn–Mn pairs at 4.14 Å. The spins form alternating (110) layers, 4.0 Å apart.", "This is the lowest state found from nine collinear starts. The list's distances and energies, per Mn, are from rougher runs with fewer k-points, on the structure relaxed from parallel spins. With the two compared states relaxed and with the full k-points, this state lies 41 meV per Mn below parallel spins. The list leaves out further states, from −2.3 up."]}}